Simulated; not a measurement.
{"formula": "BaGdAgSe3", "space_group": "Cmcm", "property": "Bader charges", "method": {"name": "r²SCAN+rVV10, with Bader's analysis of the density", "program": "our DFT code", "known_error": "In our tests on over 100 crystals, our DFT code's and VASP's mean charges of an element differed by 0.01 e in the median, and by about 0.3 e at most, in perchlorates, where our DFT code's match a calculation with all the electrons."}, "notes": ["Sites are numbered by element in the order of the structure's list, and are given only where an element's atoms differ by 0.05 e or more.", "A Bader charge is not an oxidation state: in a salt it's usually smaller, and in an alloy it also counts how the atoms share the space.", "Our own script averages the atoms' charges, and gives any maximum of the density on a bond between two like atoms of a non-metal or metalloid to those atoms.", "The remaining notes are on the crystal's structure and ground state.", "The gap in r²SCAN+rVV10 is typically 20 to 30% too narrow, by our tests.", "r²SCAN+rVV10 can choose the wrong magnetic order, or give one to a crystal that really has none."], "values": {"mean_charges_e": {"Ag": 0.12, "Ba": 1.46, "Gd": 1.85, "Se": -1.15}, "charges_of_unlike_sites_e": {"Se1": -1.1, "Se2": -1.17}, "mean_basin_volumes_Å3": {"Ag": 20.3, "Ba": 26.9, "Gd": 17.4, "Se": 32.5}}, "structure": {"cell": {"a": 4.273, "b": 14.118, "c": 10.734}, "sites": [["Ag", "4c", 0, 0.4691, 0.25], ["Ba", "4c", 0, 0.7501, 0.25], ["Gd", "4a", 0, 0, 0], ["Se", "4c", 0, 0.0793, 0.25], ["Se", "8f", 0, 0.3623, 0.0514]], "relaxed_in": "r²SCAN+rVV10", "starting_structure": "a calculated one, made by putting other elements into a structure from the Materials Project or the Crystallography Open Database and relaxing it with the learned potential PET-OMat"}, "ground_state": {"method": "r²SCAN+rVV10", "program": "our DFT code", "energy_above_hull_meV_per_atom": 0, "magnetic_order": "antiferromagnetic"}, "run_times": {"this_property": ["Our DFT code, r²SCAN+rVV10 single point with Bader charges (24 atoms, 72 k-points, spin-polarised): 89 s on 16 vCPUs (AMD EPYC)."]}}